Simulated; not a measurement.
{"formula": "Sr3CoTaO7", "space_group": "Fmm2", "property": "band gap", "method": {"name": "HSE06, without phonons or spin–orbit coupling, but for the values that name the coupling", "program": "dft", "known_error": "In our tests on 44 magnetic insulators of 3d metals, HSE06 missed the measured gap, mostly an edge of absorption, by 0.7 eV on average, and was usually too wide."}, "notes": ["Whether the gap is direct is judged in the zone of the magnetic cell, which is 4 times as large as the crystal's primitive cell and folds its bands.", "That is with the moments along c, and is only an estimate, since a magnet's band edges may be other states in the two methods.", "The remaining notes are on the crystal's structure and ground state.", "r²SCAN+U can choose the wrong magnetic order, or give one to a crystal that really has none.", "With a U, an order of the d orbitals can distort a crystal far more than it really does."], "caution": "The crystal's structure or ground state is in some doubt; see the notes after the results.", "values": {"band_gap_eV": 1.95, "gap_type": "indirect", "least_direct_gap_eV": 2.54, "band_gap_with_spin_orbit_eV": 1.93, "sizes_of_the_largest_moments_within_atomic_spheres_μB": {"Co": 3.02, "O": 0.16}}, "structure": {"cell": {"a": 5.523, "b": 5.582, "c": 21.136}, "sites": [["Sr", "4a", 0, 0, 0], ["Sr", "4a", 0, 0, 0.1634], ["Sr", "4a", 0, 0, 0.3737], ["Co", "4a", 0, 0, 0.5776], ["Ta", "4a", 0, 0, 0.7785], ["O", "4a", 0, 0, 0.4838], ["O", "4a", 0, 0, 0.6886], ["O", "4a", 0, 0, 0.8755], ["O", "8b", 0.25, 0.25, 0.0853], ["O", "8b", 0.25, 0.25, 0.2831]], "relaxed_in": "r²SCAN+U (U = 2.3 eV on Co)", "starting_structure": "a calculated one from the Materials Project"}, "ground_state": {"method": "r²SCAN+U", "program": "dft", "energy_above_hull_meV_per_atom": 40, "band_gap_eV": 1.0, "band_gap_with_spin_orbit_eV": 0.98, "magnetic_order": "antiferromagnetic", "kind_of_order_is_decided_in_this_method": false}, "notes_on_the_results": {"notes": ["The gap with spin–orbit coupling is HSE06's, less the 0.02 eV that the coupling takes from the gap in r²SCAN+U on this structure.", "The remaining notes are on the crystal's structure and ground state.", "The crystal's structure is within 0.1 Å of space group I4mm.", "The crystal's relaxation began in space group P4mm with 24 atoms in the primitive cell, and didn't keep that symmetry.", "Another structure of this formula, one from the Materials Project in space group Aea2, lies 14 meV per atom below the crystal."]}, "run_times": {"this_property": ["HSE06 single point with band energies (48 atoms, 9 k-points, bands at 4 k-points, spin-polarised): 4.8 min on 32 vCPUs (Intel Xeon)."]}}